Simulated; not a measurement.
{"formula": "HfMo2Be9", "space_group": "R-3m", "property": "plasma frequency and Fermi velocity", "method": {"name": "r²SCAN", "program": "The DFT code and BoltzTraP2 26.3.1", "known_error": "In our tests on 28 metals, its plasma frequencies missed the measured ones by 13% in the median and were mostly too high, most of all in the magnets Fe and FeSn, at 1.7 and 2.6 times the measured."}, "notes": ["BoltzTraP2 interpolated the bands from 11473 irreducible k-points. The sums over the Fermi surface are at 300 K, without spin–orbit coupling. The plasma frequency is Drude's, unscreened. All electrons are taken to have one mean free path λ, which isn't calculated. Correlations that make electrons heavier are left out."], "structure": {"cell": {"a": 4.472, "c": 21.117}, "sites": [["Hf", "3a", 0, 0, 0], ["Mo", "6c", 0, 0, 0.1449], ["Be", "3b", 0, 0, 0.5], ["Be", "6c", 0, 0, 0.3341], ["Be", "18h", 0.1645, 0.8355, 0.2497]], "relaxed_in": "r²SCAN", "starting_structure": "a calculated one from the Open Quantum Materials Database"}, "values": {"plasma_frequency_eV": 2.11, "rms_fermi_velocity_1e5_m_per_s": 4.52, "resistivity_times_mean_free_path_1e-16_ohm_m2": 51.8, "lowest_plasma_frequency_eV": 2.04, "highest_plasma_frequency_eV": 2.15, "resistivity_times_mean_free_path_along_best_axis_1e-16_ohm_m2": 48.8, "resistivity_times_mean_free_path_along_worst_axis_1e-16_ohm_m2": 59.2}, "ground_state": {"method": "r²SCAN", "program": "dft", "energy_above_hull_meV_per_atom": 0, "magnetic_order": "none"}, "notes_on_the_results": {"notes": ["The plasma frequency is 2.15 eV in the ab plane and 2.04 along c, with a root mean square of 2.11. On their own k-mesh, these sums have 0.085 states per eV and atom at the Fermi level.", "The resistivity times λ is 48.8 × 10⁻¹⁶ Ω m² in the ab plane and 59.2 along c, with a harmonic mean of 51.8."]}, "run_times": {"this_property": ["r²SCAN single point with band energies (12 atoms, 392 k-points, bands at 88 k-points): 13 s on 4 vCPUs (Intel Xeon).", "r²SCAN single point with band energies, 15 runs (12 atoms, 392 k-points): from 4 s (bands at 320 k-points) to 46 s (bands at 2,295 k-points) on 16 vCPUs, summing to 4.0 min.", "BoltzTraP2, band interpolation and Boltzmann transport, 4 runs (12 atoms): from 4 s (3 bands, 88 irreducible k-points) to 10 s (4 bands, 1,248 irreducible k-points) on 4 vCPUs (Intel Xeon), summing to 23 s.", "BoltzTraP2, band interpolation and Boltzmann transport, 2 runs (12 atoms, 4 bands): 48 s (3,818 irreducible k-points) and 9.6 min (11,473 irreducible k-points) on 32 vCPUs (AMD EPYC).", "Together these used 6.6 vCPU-hours."]}}